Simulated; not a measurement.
{"material": "Cu₃Au(111) on NaF(001) (rock salt structure)", "family": "metal films on oxides and halides", "design": {"metal": "Cu3Au(111)", "substrate": "NaF(001)"}, "interface": "Cu₃Au(111) on NaF(001) (rock salt structure)", "metal_structure": "L1₂", "model": "A clean film on a clean face, at 0 K. It is strained to a common cell with at least six of its atoms to a layer, and never to a smaller one or a multiple of that, even where the two lattices match, so it usually meets the face at many different sites. The work of adhesion is the work to part them, or twice the metal's surface energy if that is less. The contact angle follows from it by the Young–Dupré equation.", "method": "r²SCAN+rVV10 with PAW at 450 eV, in the DFT code. The learned potential PET-MAD searched for the face's reconstruction and the film's placing, and DFT relaxed the lowest that it found, with the ceramic's lower half held and the film's outer layers rigid. There is no dipole correction. Each material's crystal and surface energy, and an insulator's band edges, were calculated once beforehand, and aren't among this design's timed runs.", "check_against_measurements": {"summary": "The work of adhesion was compared with published wetting, mostly read at second hand (Harding 1970, Ogino 1973, Li 1992, Gladkikh 2015, and others). Nearly all is of liquid drops, whose works were divided by 0.78, the median ratio of the liquids' measured tensions to the calculated surface energies. On 46 pairs, changes were 0.73 J/m² off, against 0.84 for predicting none, but changes of substrate alone were no better than predicting none, and Fe, Co and Ni on silica came out about 1 J/m² too low. So the least change is supported only for a change of metal. A single contact angle, fitted to all pairs, does better, at 0.60. Pairs that reacted in the laboratory were left out, though some are allowed here, such as Ti on MgO. The angle was not scored, and the height and the barrier are unchecked. Three pairs that were found later, on Y₂O₃ and BaTiO₃, were missed by 0.4 to 0.6 J/m², and leave those figures nearly as they are. Only 16 of the listed crystals were compared, so the rest are unchecked, as are films of Sb, Bi and compounds.", "properties": {"work of adhesion": {"bar": "missed, with an error in a change of 0.73 J/m² where at most 0.45 was allowed, and 73% of signs right where 80% were needed", "least_change_taken_as_resolved": "0.8 J/m²"}}, "failed": {"a work of adhesion's change between two substrates": "an error in a change of 0.68 J/m², against a bar of 0.45 and 0.60 for predicting no change"}}, "warnings": ["The film is perfectly ordered, and none of its elements is let gather at a face. Its contact angle is only formal."], "work_of_adhesion_J_per_m2": 0.38, "work_to_part_J_per_m2": 0.38, "work_to_part_before_sides_relax_J_per_m2": 0.46, "work_to_part_by_PET_MAD_J_per_m2": 0.24, "given_back_as_sides_relax_J_per_m2": {"film": 0.04, "ceramic": 0.03}, "contact_angle_degrees": 140, "metal_surface_energy_J_per_m2": 1.63, "ceramic_surface_energy_mean_of_both_faces_J_per_m2": 0.44, "first_layer_above_highest_ceramic_atom_angstrom": 2.54, "first_layer_to_nearest_ceramic_atom": {"Au–F": {"least_angstrom": 2.87, "mean_angstrom": 3.18, "film_atoms": 5, "film_atoms_near_the_least": 3, "near_means_within_angstrom": 0.35}, "Au–Na": {"least_angstrom": 2.95, "mean_angstrom": 3.14, "film_atoms": 5, "film_atoms_near_the_least": 4, "near_means_within_angstrom": 0.35}, "Cu–F": {"least_angstrom": 2.33, "mean_angstrom": 3.14, "film_atoms": 15, "film_atoms_near_the_least": 3, "near_means_within_angstrom": 0.35}, "Cu–Na": {"least_angstrom": 3.0, "mean_angstrom": 3.2, "film_atoms": 15, "film_atoms_near_the_least": 12, "near_means_within_angstrom": 0.35}}, "in_the_top_angstrom_of_a_cell_of_the_bare_face": "1 F and 1 Na", "area_angstrom2": 125.3, "film_principal_strains": [0.0437, 0.0043], "angle_as_laid_between_film_shortest_in_plane_bond_and_face_shortest_repeat_degrees": 14.0, "k_mesh": [3, 2, 1], "electron_barrier_with_HSE06_edges_eV": 4.16, "ceramic_HSE06_gap_on_its_mesh_eV": 8.73, "barrier_range_over_the_middle_atoms_eV": 0.37, "barrier_definition": "The bulk's HSE06 conduction edge, lined up on the electrostatic potential at the slab's middle atoms, less the slab's r²SCAN+rVV10 Fermi level. The range is the span of those atoms' line-ups. That span is between single sites of a thin, relaxed slab, and isn't the mean's error. In 173 test designs the innermost atoms alone moved the mean by at most about 0.25 eV.", "bulk_HSE06_and_r2SCAN_edges_seconds_on_16_CPUs": 4, "crystals": ["Cu₃Au is indexed in Pm-3m, with a = 3.716 Å, as DFT relaxed it. It started from the Crystallography Open Database's entry 9013496, which PET-MAD relaxed first."], "structure_relaxed_by_PET_MAD": {"cell_angstrom": [[6.464, 6.464, 0.0], [-12.928, 6.464, 0.0], [0.0, 0.0, 27.141]], "elements": ["F", "F", "F", "F", "F", "F", "F", "F", "F", "F", "F", "F", "Na", "Na", "Na", "Na", "Na", "Na", "Na", "Na", "Na", "Na", "Na", "Na", "F", "F", "F", "F", "F", "F", "F", "F", "F", "F", "F", "F", "Na", "Na", "Na", "Na", "Na", "Na", "Na", "Na", "Na", "Na", "Na", "Na", "F", "F", "F", "F", "F", "F", "F", "F", "F", "F", "F", "F", "Na", "Na", "Na", "Na", "Na", "Na", "Na", "Na", "Na", "Na", "Na", "Na", "F", "F", "F", "F", "F", "F", "F", "F", "F", "F", "F", "F", "Na", "Na", "Na", "Na", "Na", "Na", "Na", "Na", "Na", "Na", "Na", "Na", "Cu", "Cu", "Cu", "Cu", "Cu", "Cu", "Cu", "Cu", "Cu", "Cu", "Cu", "Cu", "Cu", "Cu", "Cu", "Au", "Au", "Au", "Au", "Au", "Cu", "Cu", "Cu", "Cu", "Cu", "Cu", "Cu", "Cu", "Cu", "Cu", "Cu", "Cu", "Cu", "Cu", "Cu", "Au", "Au", "Au", "Au", "Au", "Cu", "Cu", "Cu", "Cu", "Cu", "Cu", "Cu", "Cu", "Cu", "Cu", "Cu", "Cu", "Cu", "Cu", "Cu", "Au", "Au", "Au", "Au", "Au", "Cu", "Cu", "Cu", "Cu", "Cu", "Cu", "Cu", "Cu", "Cu", "Cu", "Cu", "Cu", "Cu", "Cu", "Cu", "Au", "Au", "Au", "Au", "Au"], "positions_angstrom": [[-8.078, 8.077, 5.5], [-4.846, 4.845, 5.5], [-4.846, 8.077, 5.5], [-4.846, 11.308, 5.5], [-1.614, 4.845, 5.5], [-1.614, 8.077, 5.5], [-8.078, 4.845, 5.5], [-11.31, 8.077, 5.5], [1.618, 4.845, 5.5], [1.618, 8.077, 5.5], [-8.078, 11.308, 5.5], [-1.614, 1.613, 5.5], [-9.695, 6.46, 5.533], [0.001, 9.692, 5.533], [-6.463, 6.46, 5.533], [-6.463, 9.692, 5.533], [-3.231, 3.228, 5.533], [-3.231, 6.46, 5.533], [-3.231, 9.692, 5.533], [-6.463, 12.924, 5.533], [0.001, 3.228, 5.533], [0.001, 6.46, 5.533], [-9.695, 9.692, 5.533], [3.233, 6.46, 5.533], [-9.696, 6.464, 7.819], [-6.464, 3.232, 7.819], [-6.464, 6.464, 7.819], [-6.464, 9.696, 7.819], [-3.232, 3.232, 7.819], [-3.232, 6.464, 7.819], [-3.232, 9.696, 7.819], [0.0, 0.0, 7.819], [-0.0, 3.232, 7.819], [-0.0, 6.464, 7.819], [3.232, 3.232, 7.819], [3.232, 6.464, 7.819], [-8.08, 8.08, 7.819], [-4.848, 4.848, 7.819], [-4.848, 8.08, 7.819], [-4.848, 11.312, 7.819], [-1.616, 4.848, 7.819], [-1.616, 8.08, 7.819], [-8.08, 4.848, 7.819], [1.616, 1.616, 7.819], [1.616, 4.848, 7.819], [1.616, 8.08, 7.819], [4.848, 4.848, 7.819], [-1.616, 1.616, 7.819], [-8.082, 8.079, 10.116], [-4.85, 4.85, 10.165], [-4.829, 8.067, 10.15], [-4.86, 11.327, 10.137], [-1.638, 4.863, 10.157], [-1.616, 8.081, 10.165], [-8.066, 4.827, 10.154], [1.592, 1.596, 10.146], [1.612, 4.847, 10.119], [1.601, 8.1, 10.153], [4.865, 4.869, 10.136], [-1.603, 1.606, 10.139], [-9.69, 6.467, 10.113], [-6.464, 3.231, 10.106], [-6.471, 6.469, 10.105], [-6.469, 9.689, 10.106], [-3.233, 3.229, 10.113], [-3.235, 6.466, 10.107], [-3.238, 9.699, 10.113], [-0.004, -0.001, 10.079], [-0.0, 3.241, 10.116], [0.002, 6.46, 10.107], [3.229, 3.231, 10.099], [3.221, 6.461, 10.108], [-9.716, 6.477, 12.422], [-6.457, 3.227, 12.79], [-6.462, 6.458, 12.379], [-6.479, 9.724, 12.397], [-3.259, 3.254, 12.411], [-3.246, 6.48, 12.785], [-3.213, 9.673, 12.414], [-0.018, -0.008, 12.818], [0.012, 3.212, 12.439], [-0.01, 6.469, 12.383], [3.231, 3.232, 12.375], [3.256, 6.45, 12.405], [-8.084, 8.085, 12.407], [-4.856, 4.856, 12.446], [-4.878, 8.109, 12.445], [-4.84, 11.304, 12.397], [-1.601, 4.826, 12.45], [-1.614, 8.077, 12.444], [-8.105, 4.868, 12.444], [1.633, 1.633, 12.426], [1.618, 4.845, 12.41], [1.641, 8.054, 12.451], [4.825, 4.827, 12.416], [-1.63, 1.626, 12.398], [10.185, 12.334, 15.282], [-3.983, 13.603, 15.307], [-0.08, 9.723, 15.058], [5.037, 11.032, 15.415], [1.134, 14.912, 15.407], [1.932, 7.651, 15.413], [7.081, 9.013, 15.284], [-1.947, 11.556, 15.408], [3.211, 12.893, 15.057], [-0.649, 16.7, 15.293], [7.745, 11.689, 15.408], [6.434, 6.484, 15.044], [3.865, 15.584, 15.296], [2.604, 10.381, 15.307], [-1.294, 14.264, 15.413], [4.472, 8.426, 15.295], [9.654, 9.708, 15.199], [0.59, 12.311, 15.235], [5.795, 13.568, 15.239], [-4.553, 10.988, 15.301], [5.992, 7.918, 17.348], [-1.832, 15.731, 17.397], [2.099, 11.831, 17.331], [7.198, 13.132, 17.436], [-3.108, 10.518, 17.426], [4.003, 9.869, 17.427], [9.213, 11.156, 17.392], [0.152, 13.716, 17.434], [-1.151, 8.619, 17.329], [-5.062, 12.504, 17.355], [3.396, 7.304, 17.431], [8.552, 8.608, 17.37], [-0.478, 11.162, 17.378], [4.645, 12.502, 17.381], [0.786, 16.373, 17.432], [6.601, 10.511, 17.408], [5.324, 5.378, 17.311], [2.746, 14.379, 17.347], [1.399, 9.261, 17.351], [-2.467, 13.114, 17.409], [2.908, 8.776, 19.496], [8.079, 10.069, 19.496], [-0.97, 12.655, 19.496], [4.201, 13.948, 19.496], [-6.141, 11.362, 19.496], [4.847, 6.837, 19.496], [-2.909, 14.594, 19.496], [0.969, 10.716, 19.496], [6.14, 12.008, 19.496], [2.262, 15.887, 19.496], [5.494, 9.423, 19.496], [10.665, 10.716, 19.496], [1.615, 13.301, 19.496], [0.323, 8.13, 19.496], [-3.556, 12.008, 19.496], [8.726, 12.655, 19.496], [7.433, 7.484, 19.496], [-1.617, 10.069, 19.496], [3.554, 11.362, 19.496], [-0.324, 15.24, 19.496], [10.234, 12.224, 21.641], [-3.987, 13.517, 21.641], [-0.108, 9.638, 21.641], [5.063, 10.931, 21.641], [1.184, 14.81, 21.641], [1.831, 7.699, 21.641], [7.002, 8.992, 21.641], [-2.048, 11.578, 21.641], [3.124, 12.87, 21.641], [-0.755, 16.749, 21.641], [7.648, 11.578, 21.641], [6.356, 6.406, 21.641], [3.77, 15.456, 21.641], [2.477, 10.285, 21.641], [-1.401, 14.163, 21.641], [4.416, 8.346, 21.641], [9.587, 9.638, 21.641], [0.538, 12.224, 21.641], [5.709, 13.517, 21.641], [-4.633, 10.931, 21.641]]}, "structure_relaxed_by_DFT": {"cell_angstrom": [[6.464, 6.464, 0.0], [-12.928, 6.464, 0.0], [0.0, 0.0, 27.141]], "elements": ["F", "F", "F", "F", "F", "F", "F", "F", "F", "F", "F", "F", "Na", "Na", "Na", "Na", "Na", "Na", "Na", "Na", "Na", "Na", "Na", "Na", "F", "F", "F", "F", "F", "F", "F", "F", "F", "F", "F", "F", "Na", "Na", "Na", "Na", "Na", "Na", "Na", "Na", "Na", "Na", "Na", "Na", "F", "F", "F", "F", "F", "F", "F", "F", "F", "F", "F", "F", "Na", "Na", "Na", "Na", "Na", "Na", "Na", "Na", "Na", "Na", "Na", "Na", "F", "F", "F", "F", "F", "F", "F", "F", "F", "F", "F", "F", "Na", "Na", "Na", "Na", "Na", "Na", "Na", "Na", "Na", "Na", "Na", "Na", "Cu", "Cu", "Cu", "Cu", "Cu", "Cu", "Cu", "Cu", "Cu", "Cu", "Cu", "Cu", "Cu", "Cu", "Cu", "Au", "Au", "Au", "Au", "Au", "Cu", "Cu", "Cu", "Cu", "Cu", "Cu", "Cu", "Cu", "Cu", "Cu", "Cu", "Cu", "Cu", "Cu", "Cu", "Au", "Au", "Au", "Au", "Au", "Cu", "Cu", "Cu", "Cu", "Cu", "Cu", "Cu", "Cu", "Cu", "Cu", "Cu", "Cu", "Cu", "Cu", "Cu", "Au", "Au", "Au", "Au", "Au", "Cu", "Cu", "Cu", "Cu", "Cu", "Cu", "Cu", "Cu", "Cu", "Cu", "Cu", "Cu", "Cu", "Cu", "Cu", "Au", "Au", "Au", "Au", "Au"], "positions_angstrom": [[-8.078, 8.077, 5.5], [-4.846, 4.845, 5.5], [-4.846, 8.077, 5.5], [-4.846, 11.308, 5.5], [-1.614, 4.845, 5.5], [-1.614, 8.077, 5.5], [-8.078, 4.845, 5.5], [-11.31, 8.077, 5.5], [1.618, 4.845, 5.5], [1.618, 8.077, 5.5], [-8.078, 11.308, 5.5], [-1.614, 1.613, 5.5], [-9.695, 6.46, 5.533], [0.001, 9.692, 5.533], [-6.463, 6.46, 5.533], [-6.463, 9.692, 5.533], [-3.231, 3.228, 5.533], [-3.231, 6.46, 5.533], [-3.231, 9.692, 5.533], [-6.463, 12.924, 5.533], [0.001, 3.228, 5.533], [0.001, 6.46, 5.533], [-9.695, 9.692, 5.533], [3.233, 6.46, 5.533], [-9.696, 6.464, 7.819], [-6.464, 3.232, 7.819], [-6.464, 6.464, 7.819], [-6.464, 9.696, 7.819], [-3.232, 3.232, 7.819], [-3.232, 6.464, 7.819], [-3.232, 9.696, 7.819], [0.0, 0.0, 7.819], [0.0, 3.232, 7.819], [0.0, 6.464, 7.819], [3.232, 3.232, 7.819], [3.232, 6.464, 7.819], [-8.08, 8.08, 7.819], [-4.848, 4.848, 7.819], [-4.848, 8.08, 7.819], [-4.848, 11.312, 7.819], [-1.616, 4.848, 7.819], [-1.616, 8.08, 7.819], [-8.08, 4.848, 7.819], [1.616, 1.616, 7.819], [1.616, 4.848, 7.819], [1.616, 8.08, 7.819], [4.848, 4.848, 7.819], [-1.616, 1.616, 7.819], [-8.085, 8.08, 10.088], [-4.852, 4.848, 10.135], [-4.837, 8.07, 10.116], [-4.863, 11.327, 10.117], [-1.635, 4.857, 10.119], [-1.618, 8.079, 10.135], [-8.073, 4.831, 10.12], [1.594, 1.596, 10.126], [1.614, 4.845, 10.088], [1.603, 8.093, 10.117], [4.862, 4.865, 10.117], [-1.604, 1.603, 10.117], [-9.691, 6.465, 10.111], [-6.466, 3.23, 10.148], [-6.47, 6.466, 10.093], [-6.468, 9.689, 10.101], [-3.234, 3.228, 10.105], [-3.237, 6.464, 10.149], [-3.238, 9.696, 10.107], [-0.005, -0.002, 10.109], [-0.002, 3.239, 10.112], [-0.001, 6.459, 10.093], [3.228, 3.23, 10.093], [3.222, 6.462, 10.103], [-9.712, 6.475, 12.373], [-6.463, 3.225, 12.644], [-6.471, 6.461, 12.325], [-6.482, 9.715, 12.348], [-3.262, 3.247, 12.353], [-3.247, 6.472, 12.635], [-3.221, 9.671, 12.359], [-0.023, -0.012, 12.755], [0.006, 3.22, 12.372], [-0.008, 6.46, 12.325], [3.226, 3.23, 12.328], [3.246, 6.449, 12.35], [-8.084, 8.085, 12.382], [-4.86, 4.853, 12.428], [-4.877, 8.096, 12.419], [-4.839, 11.297, 12.392], [-1.612, 4.835, 12.422], [-1.617, 8.072, 12.427], [-8.098, 4.858, 12.422], [1.625, 1.63, 12.426], [1.615, 4.846, 12.384], [1.626, 8.055, 12.42], [4.822, 4.826, 12.416], [-1.638, 1.63, 12.392], [10.176, 12.318, 15.309], [-4.0, 13.59, 15.325], [-0.099, 9.713, 15.11], [5.028, 11.011, 15.402], [1.131, 14.892, 15.398], [1.916, 7.646, 15.399], [7.078, 8.978, 15.317], [-1.964, 11.542, 15.397], [3.206, 12.868, 15.114], [-0.659, 16.687, 15.315], [7.734, 11.672, 15.401], [6.432, 6.476, 15.083], [3.863, 15.562, 15.305], [2.586, 10.37, 15.313], [-1.305, 14.245, 15.404], [4.462, 8.409, 15.302], [9.646, 9.694, 15.199], [0.587, 12.291, 15.231], [5.779, 13.562, 15.237], [-4.566, 10.973, 15.307], [5.986, 7.913, 17.353], [-1.828, 15.716, 17.386], [2.094, 11.824, 17.338], [7.207, 13.12, 17.417], [-3.103, 10.509, 17.413], [3.999, 9.868, 17.417], [9.204, 11.149, 17.386], [0.146, 13.716, 17.418], [-1.154, 8.608, 17.34], [-5.064, 12.495, 17.359], [3.383, 7.296, 17.414], [8.555, 8.607, 17.37], [-0.485, 11.158, 17.366], [4.643, 12.491, 17.369], [0.782, 16.359, 17.416], [6.592, 10.512, 17.397], [5.318, 5.37, 17.32], [2.736, 14.38, 17.347], [1.4, 9.25, 17.35], [-2.467, 13.105, 17.398], [2.917, 8.788, 19.472], [8.088, 10.081, 19.472], [-0.961, 12.666, 19.472], [4.21, 13.959, 19.472], [-6.132, 11.374, 19.472], [4.856, 6.849, 19.472], [-2.9, 14.606, 19.472], [0.978, 10.727, 19.472], [6.149, 12.02, 19.472], [2.271, 15.898, 19.472], [5.503, 9.434, 19.472], [10.674, 10.727, 19.472], [1.624, 13.313, 19.472], [0.332, 8.142, 19.472], [-3.547, 12.02, 19.472], [8.735, 12.666, 19.472], [7.442, 7.495, 19.472], [-1.608, 10.081, 19.472], [3.564, 11.374, 19.472], [-0.315, 15.252, 19.472], [10.243, 12.235, 21.617], [-3.978, 13.528, 21.617], [-0.099, 9.65, 21.617], [5.072, 10.943, 21.617], [1.193, 14.821, 21.617], [1.84, 7.711, 21.617], [7.011, 9.004, 21.617], [-2.038, 11.589, 21.617], [3.133, 12.882, 21.617], [-0.746, 16.76, 21.617], [7.657, 11.589, 21.617], [6.365, 6.418, 21.617], [3.779, 15.467, 21.617], [2.486, 10.296, 21.617], [-1.392, 14.175, 21.617], [4.425, 8.357, 21.617], [9.596, 9.65, 21.617], [0.547, 12.235, 21.617], [5.718, 13.528, 21.617], [-4.624, 10.943, 21.617]]}, "notes_on_the_results": {"warnings": ["The ceramic's top, from which the height is taken, is at its highest F, and 0.33 Å above the bare face's. Of the atoms in its outer 1 Å, 3 of 12 F have risen by 0.21 to 0.33 Å and 2 of 12 F have sunk by 0.10 Å. The rest have kept their heights within 0.1 Å."]}, "run_times": ["search of a film's placings with PET-MAD (176 atoms): 119 s on 16 vCPUs (Intel Xeon).", "r²SCAN+rVV10 relaxation of a slab, 5 runs (80 to 176 atoms): 36 to 477 s each on 16 vCPUs (AMD EPYC).", "r²SCAN+rVV10 levels of a slab (176 atoms): 231 s on 16 vCPUs (AMD EPYC)."]}